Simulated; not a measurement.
{"formula": "CaCuSn3", "space_group": "Cmmm", "property": "optical response and colour of a metal", "method": {"name": "r²SCAN", "program": "dft", "known_error": "In our tests on 21 metals, its reflectance near 633 nm missed the measured one by 4 percentage points in the median, but by 19 to 28 in copper, TiN and AuAl₂, and in an earlier test by 38 in VN."}, "notes": ["The spectrum is that of independent particles, without local fields or spin–orbit coupling. The free electrons' damping isn't calculated, but taken as 0.1 eV. The transitions between bands are smeared by 0.1 eV, and their lifetimes, which would smooth peaks and dips, are left out.", "A reflectance is a flat surface's at normal incidence, and the colour is that of its mirror reflection in daylight. They and ε are means over polarisations. The film is free-standing and has that mean ε, and the sunlight is AM1.5G. The sphere is far smaller than the wavelength, and a value for a range is a mean over photon energy.", "r²SCAN puts the filled d bands of Cu too high, so any transitions from them begin too low, in a true metal by some tenths of an eV.", "The lowest plasmon is taken as the first energy at which ε₁ rises through zero with an ε₂ under 2, or under 5 if that zero is sharp. The strongest peak of energy loss can lie far higher. Over 8 eV ε₁ often grazes zero, so the plasmon can be many eV wide, and another zero could have counted. Its energy hasn't been tested against measurement.", "The remaining notes are on the crystal's structure and ground state.", "r²SCAN puts grey tin, the reference for Sn, about 0.1 eV per atom too far below white tin, the metal (against the real difference in Mehl et al., arXiv:2010.07168). So a metal's formation energy can be about 0.1 eV too high for each Sn atom, as our fit to measured intermetallics also finds, with a wide scatter. That changes its energy above the hull only where elemental Sn is a competing phase."], "structure": {"cell": {"a": 4.545, "b": 24.104, "c": 4.56}, "sites": [["Ca", "4i", 0, 0.1696, 0], ["Cu", "4j", 0, 0.3879, 0.5], ["Sn", "4i", 0, 0.4408, 0], ["Sn", "4j", 0, 0.0595, 0.5], ["Sn", "4j", 0, 0.2841, 0.5]], "relaxed_in": "r²SCAN", "starting_structure": "a calculated one from the Alexandria database"}, "values": {"unscreened_plasma_energy_of_free_electrons_eV": 4.44, "least_unscreened_plasma_energy_over_polarisations_eV": 2.38, "polarisation_of_plasmon_and_onset": "along c", "lowest_plasmon_eV": 12.69, "interband_onset_eV": null, "reflectance_percent": {"450 nm": 58, "550 nm": 60, "633 nm": 62, "650 nm": 62}, "permittivity_at_633_nm": {"ε1": -1.6, "ε2": 23}, "interband_ε2": {"0.5 eV": 81, "0.75 eV": 40, "1 eV": 30, "1.25 eV": 22, "1.5 eV": 23, "2 eV": 23, "3 eV": 13, "5 eV": 6.6}, "plasmonic_quality_−ε1/ε2_at_633_nm": 0.07, "colour_CIELAB": {"L*": 82, "a*": 0, "b*": 2, "C*": 2}, "sunlight_absorbed_by_an_opaque_piece_percent": 36, "daylight_through_a_10_nm_film_percent": 20, "width_of_hyperbolic_range_eV": 0.0, "absorption_of_a_small_sphere_in_water_um2_per_um3": {"400 to 700 nm": 16, "700 to 1350 nm": 4.4}, "mean_interband_ε2_from_800_to_2500_nm": 34}, "ground_state": {"method": "r²SCAN", "program": "dft", "energy_above_hull_meV_per_atom": 29, "magnetic_order": "none"}, "notes_on_the_results": {"notes": ["The free electrons' plasma energy is 4.44 eV (5.1 along a, 2.4 along b and 5.2 along c). The plasmon is given for light polarised along c, where the crystal conducts best. With the transitions between bands, the lowest plasmon lies at 12.69 eV, where that polarisation's ε₁ rises through zero and ε₂, with the free electrons' part, is 0.39.", "For light polarised along c, the ε₂ of the transitions between bands is already over 1 at 0.3 eV, the lowest energy that is looked at, so no onset is given. A clear window, in which it stays under 1 just above the plasmon, is looked for only where the plasmon lies under 5 eV.", "At 633 nm, by axis, ε is −7.2 + 21i along a, 12 + 34i along b and −10 + 15i along c. Depending on the polarisation, it reflects 62% along a, 58% along b and 65% along c, a contrast of 7 points.", "The absorption of a small sphere of it in water has no strong, clear peak between 0.5 and 5 eV, but rises to 79 μm² per μm³ by 5 eV. The sphere's plasmon needs ε₁ near −3.5 and a small ε₂.", "From 0.63 eV to 2.32 eV, ε₁ is negative for one polarisation and positive for another. But to count as hyperbolic it has to be larger in size than ε₂ in both, and no such range is 0.05 eV wide. Within that stretch it comes nearest at 0.84 eV, where ε is −44 + 46i along a, 17 + 22i along b and −49 + 48i along c."]}, "run_times": {"this_property": ["r²SCAN single point with independent-particle optics (10 atoms, 240 k-points, 152 bands, k·p interpolation between the k-points): 3.0 min on 4 vCPUs (AMD EPYC)."]}}